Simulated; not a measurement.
{"material": "amorphous La₆₅Al₃₅ oxide", "nominal_atomic_percent": {"Al": 14.0, "La": 26.0, "O": 60.0}, "how_its_cells_were_made": "The learned potential PET-MAD-S 1.6 cooled 6 melts of about 100 atoms (starting temperature 3800 to 4100 K) at 83 to 89 K/ps, with its pressure corrected to DFT's, to 45% of their starting temperature, and then to 300 K in a few ps. VASP, in r²SCAN+rVV10 without spin, then relaxed each glass's atoms and volume at 0 K. Springs kept the hot anions from pairing. So fast a quench leaves more disorder than a real glass has, and the composition may really crystallise or unmix.", "cell": "Number 2 of 6. One cell's values scatter about the glass's.", "atoms_in_the_cell": {"Al": 14, "La": 26, "O": 60}, "structure": {"method": "A learned potential's quench, last relaxed in r²SCAN+rVV10 by our DFT code.", "cubic_cell_side_angstrom": 11.508, "positions_angstrom": {"Al": [[10.66, 0.05, 6.3], [3.68, 4.48, 9.58], [9.12, 9.03, 6.64], [5.16, 7.38, 9.66], [7.79, 9.78, 2.84], [10.11, 7.44, 9.05], [2.94, 10.44, 2.92], [4.73, 5.85, 7.03], [5.46, 10.81, 1.0], [7.54, 6.73, 7.83], [1.2, 10.27, 7.87], [9.21, 2.95, 5.89], [2.63, 4.21, 5.5], [10.03, 7.33, 3.3]], "La": [[0.42, 1.57, 0.3], [3.3, 11.48, 5.87], [10.66, 5.71, 6.08], [5.08, 1.88, 10.54], [2.06, 7.8, 4.72], [5.94, 2.92, 7.01], [0.07, 5.05, 10.49], [7.0, 5.23, 4.1], [8.26, 1.5, 1.39], [5.65, 8.63, 5.94], [2.82, 4.99, 1.54], [2.8, 10.5, 10.54], [0.91, 8.12, 0.91], [6.54, 10.48, 8.87], [5.13, 7.8, 2.35], [8.99, 2.76, 9.54], [2.13, 7.28, 8.46], [10.86, 10.65, 3.32], [7.35, 0.18, 5.34], [1.75, 2.25, 8.45], [10.1, 4.4, 2.23], [6.61, 4.78, 0.59], [8.2, 7.85, 0.12], [0.84, 2.29, 4.02], [10.38, 10.38, 10.04], [4.64, 2.31, 3.21]], "O": [[5.15, 4.49, 2.4], [5.18, 1.48, 5.24], [6.48, 5.54, 7.03], [9.24, 8.79, 2.6], [0.58, 10.61, 0.26], [7.22, 6.6, 2.03], [6.78, 1.41, 8.59], [1.14, 9.3, 9.32], [2.07, 2.63, 6.13], [9.24, 5.92, 3.97], [11.33, 11.4, 7.9], [3.77, 7.25, 6.66], [4.28, 4.19, 11.2], [11.33, 6.38, 8.4], [5.2, 11.04, 10.78], [10.48, 7.92, 10.73], [7.9, 3.58, 2.34], [5.19, 10.72, 6.82], [10.84, 6.67, 1.86], [8.43, 11.38, 3.11], [0.78, 3.79, 1.24], [2.7, 3.78, 3.74], [2.82, 0.67, 3.3], [2.51, 11.45, 8.16], [1.72, 9.24, 6.59], [10.06, 8.89, 8.1], [2.57, 1.34, 10.7], [6.76, 9.6, 4.18], [3.83, 8.5, 9.7], [10.77, 1.42, 2.39], [7.72, 10.03, 6.94], [3.74, 9.64, 4.3], [4.25, 4.46, 6.1], [10.5, 3.57, 4.82], [9.3, 3.92, 7.35], [5.77, 0.93, 1.58], [7.14, 2.73, 11.09], [4.2, 3.03, 8.7], [2.02, 4.61, 9.11], [4.45, 5.9, 8.86], [9.88, 10.16, 5.52], [9.39, 1.24, 6.26], [9.65, 1.0, 11.03], [11.41, 2.77, 9.77], [5.44, 6.91, 4.34], [3.91, 10.09, 1.48], [9.47, 4.33, 11.45], [7.56, 2.98, 5.27], [6.29, 7.9, 8.38], [11.19, 7.68, 4.56], [5.94, 7.02, 11.16], [8.58, 6.57, 9.24], [1.51, 5.55, 5.73], [1.39, 9.6, 2.89], [8.19, 9.76, 10.39], [1.81, 6.42, 11.25], [6.73, 9.64, 1.43], [8.48, 7.38, 6.47], [0.44, 0.31, 5.13], [2.81, 7.11, 2.41]]}}, "density": {"method": "The volume that VASP's r²SCAN+rVV10 gave after the learned potential's quench.", "known_error": "It was 4% from the measured density (root mean square) in 45 oxide glasses and dense films.", "g_per_cm3": 5.39}, "thermal_conductivity": {"method": "Calculated by the harmonic theory of Allen and Feldman, in r²SCAN+rVV10 without spin, by our plane-wave PAW DFT code. That relaxed the cell's atoms again at its volume, to 0.003 eV/Å, and found its force constants by perturbation theory, at 500 eV and Γ. They were interpolated to 4×4×4 wavevectors, with the long-ranged forces of the Born charges. A mode's diffusivity sums its couplings to the others by the heat flux, and we gave that sum's delta function a Gaussian's standard deviation of 0.96 meV, which is four spacings of the lower half of the modes. The modes have Bose–Einstein statistics, and the structure is frozen at every temperature. Anharmonicity, the long free paths of sound waves, any electrons' heat and a film's interfaces are left out.", "known_error": "It usually reads low, and it failed its check on films. For about 55 bulk oxide glasses at room temperature, it gave a median 0.8 of the measured value, and 0.65 to 1.1 for eight in ten. About a quarter of those were measured as diffusivities, which we multiplied by our own heat capacities. For 19 oxide and nitride films the median was 0.8 too, but that range was 0.5 to 1.6, and it predicted the changes between one laboratory's films no better than assuming none. In–Zn and In–Ga–Zn oxides read 0.45 to 0.75, and no oxide of Hf or Zr could be checked. Other temperatures are nearly unchecked, and the cold values can be much lower still, as Si₃N₄'s was at 100 K.", "at_300_k_w_per_m_k": 0.731, "along_x_y_and_z_at_300_k_w_per_m_k": [0.773, 0.748, 0.671], "by_temperature_w_per_m_k": {"100 K": 0.396, "150 K": 0.536, "200 K": 0.628, "250 K": 0.689, "300 K": 0.731, "400 K": 0.781, "500 K": 0.808, "600 K": 0.824}}, "dielectric_response": {"method": "Perturbation theory in r²SCAN+rVV10 by our DFT code, on a shifted 2×2×2 mesh, with the ions' part from the harmonic modes at Γ. One soft mode can dominate that part in a cell.", "known_error": "These weren't themselves checked against measurements. In 356 oxide cells both constants were a median 2% above those of a method in VASP, whose static constant erred by about 25% against measured oxides. That one was 1.6 to 1.8 times too high for five of nine films with much La or Zr, and only 0.4 to 0.6 of the four highest measured constants, those of Nb₂O₅, SrTa₂O₆, LaLuO₃ and a bismuth borate.", "electronic_dielectric_constant": 3.79, "static_dielectric_constant": 19.0, "mean_born_charges_e": {"Al": 2.63, "La": 3.99, "O": -2.34}}, "run_times": ["r²SCAN+rVV10 relaxation, perturbation theory with a field and Allen–Feldman sums in our DFT code (100 atoms): 558 s on 16 vCPUs (AMD EPYC)."]}